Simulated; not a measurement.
{"material": "amorphous Al₃₆La₂₄Si₂₃Hf₁₇ oxide", "family": "amorphous high-κ oxides", "design": {"base": "Al", "second": "La", "second_percent": 24, "third": "Si", "third_percent": 23, "fourth": "Hf", "fourth_percent": 17, "nitrogen": 0}, "nominal_atomic_percent": {"Al": 13.33, "Hf": 6.3, "La": 8.89, "O": 62.96, "Si": 8.52}, "method": "One cell of this glass, which learned potentials quenched from the melt and DFT then relaxed. One cell's values scatter about the glass's. Springs kept the hot anions from pairing. So fast a quench leaves more disorder than a real glass has, and the composition may really crystallise or unmix. VASP then calculated the cells in r²SCAN+rVV10 at one k-point, without spin. A cell counts as relaxed if no force is over 0.15 eV/Å. A learned potential proposes how the ions follow a strain or a field, and directions in which it slides are pinned. That can leave one cell's modulus a fifth too high. The moduli are Voigt's averages, an upper bound. Neighbours are counted within 1.32 times the cation's usual distance to its three nearest anions, and their means are over the cations. The mean bond length averages each kind of bond's median. The formation energy is from the elements' crystals and molecules, whose runs had their own cutoff and k-meshes, with no correction. The electrons' responses are plain r²SCAN's. The spectrum is of independent electrons on a finer mesh, with the empty bands raised by HSE06's shift. Tauc's line is fitted where α is 30,000 to 200,000 per cm, and no gap is given where it ends well below the cells' lowest transitions. The index is at 633 nm, from ε∞ in a finite field, with that spectrum's dispersion.", "check_against_measurements": {"summary": "Against measurements on dense films and bulk glasses of oxides and oxynitrides, this method's mean error, and its root-mean-square error in a change, were: density 1% low and 5% (45 cases); Young's modulus 18% low and 21% (29 cases); index 1% high and 3% (34 cases); dielectric constant κ 3% low and 37% (76 cases); Tauc gap 13% low and 23% (31 cases, and 1 with no value). Over amorphous materials of all sorts, they were 1% high and 2% for 50 bond lengths, and 1% high and 13% for 53 coordination numbers. No formation energy or thermal conductivity was compared.", "properties": {"density": {"bar": "met", "least_change_taken_as_resolved": "12%"}, "Young's modulus": {"bar": "missed, with an error in a change of 21% (23% among films), against a bar of 11% and 64% for predicting no change", "least_change_taken_as_resolved": "26%"}, "refractive index": {"bar": "missed, with an error in a change of 4.1% among films, against a bar of 3.5% and 19% for predicting no change", "least_change_taken_as_resolved": "7%"}, "dielectric constant κ": {"bar": "missed, with an error in a change of 37% (45% among films), against a bar of 15% and 90% for predicting no change", "least_change_taken_as_resolved": "57%"}, "Tauc gap": {"bar": "missed, with an error in a change of 23%, against a bar of 9% and 39% for predicting no change", "least_change_taken_as_resolved": "26%"}, "mean bond length": {"bar": "missed, with an error in a change of 2.7% among films, against a bar of 2% and 22% for predicting no change", "least_change_taken_as_resolved": "4%"}, "mean coordination number": {"bar": "missed, with an error in a change of 13% (15% among films), against a bar of 10% and 69% for predicting no change", "least_change_taken_as_resolved": "17%"}}}, "atoms_in_the_cell": {"Al": 13, "Hf": 7, "La": 9, "O": 63, "Si": 8}, "density_g_per_cm3": 5.226, "youngs_modulus_gpa": 115.463, "mean_coordination": 5.514, "mean_bond_length_angstrom": 2.085, "formation_energy_ev_per_atom": -3.431, "static_dielectric_constant": 13.603, "refractive_index": 1.832, "tauc_gap_ev": 6.145, "bulk_modulus_gpa": 95.438, "shear_modulus_gpa": 44.465, "electronic_dielectric_constant": 3.29, "hse06_gap_between_levels_at_gamma_ev": 5.416, "failures": [], "structure_from_the_learned_potential": {"cubic_cell_side_angstrom": 10.916, "positions_angstrom": {"Al": [[0.563, 3.582, 2.739], [7.819, 7.759, 9.974], [3.362, 6.567, 6.295], [0.23, 6.396, 1.646], [5.804, 1.113, 7.561], [4.949, 9.061, 9.23], [8.334, 1.616, 5.894], [7.811, 3.04, 8.51], [2.927, 10.444, 10.666], [1.149, 4.486, 8.767], [9.589, 1.393, 1.603], [5.911, 9.97, 1.342], [5.999, 4.678, 7.786]], "Hf": [[3.031, 9.882, 6.998], [3.015, 7.464, 0.898], [7.951, 0.149, 10.002], [1.985, 2.277, 0.471], [4.904, 8.605, 3.852], [6.862, 9.305, 6.985], [3.061, 0.001, 3.167]], "La": [[9.261, 5.55, 7.07], [10.435, 8.846, 7.348], [1.366, 7.969, 4.297], [10.641, 9.422, 0.714], [6.248, 2.029, 2.445], [0.004, 1.276, 8.574], [8.663, 7.818, 4.152], [8.363, 4.631, 0.759], [3.676, 5.029, 3.181]], "O": [[3.107, 0.643, 1.258], [7.238, 2.539, 4.844], [10.614, 7.832, 2.619], [2.551, 5.436, 8.589], [2.334, 2.627, 6.085], [6.186, 10.887, 8.831], [10.483, 4.836, 2.056], [6.766, 8.646, 2.206], [7.587, 6.193, 2.603], [10.279, 9.452, 4.873], [8.392, 2.602, 1.957], [1.957, 6.506, 2.473], [3.467, 10.118, 9.002], [4.95, 7.033, 2.224], [3.857, 1.681, 4.103], [8.892, 2.676, 7.195], [9.698, 6.756, 0.403], [5.84, 4.218, 3.59], [3.785, 5.399, 0.645], [2.043, 9.088, 0.388], [5.02, 4.854, 9.426], [2.245, 3.519, 2.169], [4.687, 6.043, 7.42], [5.154, 10.549, 2.852], [0.215, 8.383, 9.499], [4.805, 3.41, 5.787], [9.102, 10.601, 8.31], [1.176, 10.619, 7.249], [7.574, 4.773, 8.686], [8.264, 2.213, 9.904], [3.497, 9.81, 4.953], [6.482, 8.847, 5.007], [3.988, 7.432, 9.714], [4.889, 9.017, 7.291], [6.132, 2.798, 7.944], [1.524, 0.613, 10.253], [4.744, 9.441, 0.145], [0.532, 3.723, 4.468], [0.535, 4.04, 7.142], [6.838, 4.885, 6.147], [3.111, 8.867, 2.658], [1.013, 3.134, 9.813], [8.313, 8.032, 6.562], [6.012, 3.84, 0.821], [6.818, 0.429, 0.821], [7.074, 0.447, 6.448], [1.156, 6.628, 0.109], [4.224, 0.982, 6.744], [8.348, 9.226, 10.778], [9.107, 7.166, 8.935], [2.313, 7.951, 6.727], [3.774, 2.888, 10.694], [9.62, 10.905, 2.721], [9.757, 0.551, 0.07], [10.436, 6.817, 5.517], [10.731, 5.504, 9.082], [9.795, 1.076, 5.129], [1.121, 0.024, 3.748], [4.028, 7.016, 4.742], [0.24, 2.144, 1.761], [6.589, 8.333, 8.877], [6.861, 6.749, 0.196], [2.379, 5.246, 5.572]], "Si": [[6.265, 3.815, 5.075], [3.798, 2.127, 5.649], [10.439, 10.894, 4.144], [10.606, 6.894, 9.934], [1.405, 3.943, 5.78], [4.663, 4.193, 0.022], [3.968, 6.042, 8.933], [6.543, 7.073, 1.748]]}}, "structure_relaxed_by_dft": {"cubic_cell_side_angstrom": 10.907, "positions_angstrom": {"Al": [[0.565, 3.577, 2.729], [7.81, 7.741, 9.963], [3.343, 6.557, 6.295], [0.232, 6.396, 1.639], [5.791, 1.099, 7.573], [4.959, 9.08, 9.22], [8.328, 1.615, 5.902], [7.803, 3.041, 8.516], [2.917, 10.435, 10.657], [1.149, 4.488, 8.754], [9.576, 1.387, 1.609], [5.913, 9.959, 1.34], [5.988, 4.674, 7.787]], "Hf": [[3.035, 9.876, 6.99], [3.026, 7.467, 0.895], [7.949, 0.149, 9.996], [1.98, 2.266, 0.472], [4.903, 8.597, 3.852], [6.868, 9.282, 6.983], [3.065, 0.002, 3.162]], "La": [[9.234, 5.559, 7.065], [10.456, 8.821, 7.332], [1.367, 7.954, 4.292], [10.63, 9.41, 0.7], [6.228, 2.026, 2.437], [0.009, 1.285, 8.55], [8.659, 7.817, 4.147], [8.361, 4.622, 0.75], [3.673, 5.031, 3.197]], "O": [[3.108, 0.64, 1.25], [7.225, 2.527, 4.846], [10.604, 7.838, 2.605], [2.545, 5.449, 8.562], [2.325, 2.619, 6.063], [6.169, 10.847, 8.837], [10.479, 4.825, 2.026], [6.763, 8.635, 2.205], [7.591, 6.188, 2.607], [10.289, 9.445, 4.873], [8.38, 2.599, 1.955], [1.946, 6.502, 2.468], [3.465, 10.124, 8.995], [4.949, 7.021, 2.227], [3.871, 1.68, 4.096], [8.885, 2.679, 7.201], [9.69, 6.765, 0.4], [5.833, 4.223, 3.593], [3.771, 5.406, 0.638], [2.036, 9.081, 0.393], [5.007, 4.852, 9.414], [2.249, 3.515, 2.162], [4.687, 6.052, 7.409], [5.154, 10.538, 2.847], [0.232, 8.374, 9.48], [4.799, 3.421, 5.796], [9.098, 10.578, 8.304], [1.18, 10.616, 7.232], [7.562, 4.771, 8.7], [8.261, 2.212, 9.906], [3.499, 9.806, 4.944], [6.486, 8.85, 5.004], [3.98, 7.443, 9.705], [4.887, 9.022, 7.285], [6.127, 2.787, 7.948], [1.501, 0.602, 10.252], [4.736, 9.426, 0.154], [0.517, 3.716, 4.455], [0.53, 4.038, 7.138], [6.841, 4.882, 6.153], [3.119, 8.86, 2.655], [1.033, 3.135, 9.801], [8.312, 7.995, 6.557], [5.996, 3.849, 0.833], [6.81, 0.431, 0.814], [7.077, 0.442, 6.472], [1.157, 6.621, 0.099], [4.221, 0.978, 6.736], [8.31, 9.214, 10.774], [9.11, 7.167, 8.924], [2.299, 7.951, 6.718], [3.771, 2.878, 10.686], [9.61, 10.895, 2.724], [9.739, 0.546, 0.077], [10.429, 6.795, 5.499], [10.711, 5.487, 9.082], [9.786, 1.078, 5.132], [1.128, 0.039, 3.737], [4.013, 7.017, 4.745], [0.239, 2.139, 1.752], [6.579, 8.303, 8.862], [6.852, 6.733, 0.194], [2.376, 5.237, 5.559]], "Si": [[6.262, 3.814, 5.077], [3.799, 2.132, 5.644], [10.441, 10.891, 4.146], [10.605, 6.887, 9.921], [1.392, 3.937, 5.767], [4.649, 4.195, 0.021], [3.964, 6.053, 8.924], [6.542, 7.06, 1.749]]}}, "run_times": ["melt and quench on the learned potential PET-MAD-S 1.6 (with VASP's single points, to correct its pressure), 6 runs (97 to 100 atoms): 4,135 to 7,070 s each on 4 vCPUs (AMD EPYC, Intel Xeon).", "r²SCAN+rVV10 relaxation in VASP, 6 runs (97 to 100 atoms): 348 to 3,296 s each on 16 vCPUs (AMD EPYC, Intel Xeon).", "r²SCAN response to a field in VASP, 4 runs (97 to 100 atoms): 1,736 to 2,923 s each on 16 vCPUs (AMD EPYC, Intel Xeon).", "r²SCAN+rVV10 force constants in VASP, 4 runs (97 to 100 atoms): 627 to 1,079 s each on 16 vCPUs (AMD EPYC, Intel Xeon).", "r²SCAN+rVV10 elastic constants in VASP, 6 runs (97 to 100 atoms): 883 to 2,195 s each on 16 vCPUs (AMD EPYC, Intel Xeon).", "HSE06 levels in VASP, 4 runs (97 to 100 atoms): 222 to 340 s each on 16 vCPUs (AMD EPYC, Intel Xeon).", "r²SCAN optical spectrum in VASP, 4 runs (97 to 100 atoms): 501 to 1,101 s each on 16 vCPUs (AMD EPYC, Intel Xeon)."]}